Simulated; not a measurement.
{"formula": "HgTe", "space_group": "F-43m", "property": "the elastic constants, and the bulk, shear and Young's moduli", "method": {"name": "small strains, starting from the crystal as relaxed in LAK", "program": "VASP 6.6.1", "run_in": "LAK", "as_run": ["VASP strained the relaxed crystal, in LAK."], "in_general": "The cell is strained slightly along each independent direction, its atoms are relaxed, and the elastic constants are read from the stresses, in the ground state's own method and magnetic order. The moduli are Hill's means for a dense polycrystal at 0 K. They say how a perfect crystal gives at first, and nothing of when it yields or breaks. Our DFT code, VASP or ABINIT gives the forces and stresses, and our own scripts fit the constants to them. Outside our DFT code they also relax the atoms, and they correct VASP's stress for its cutoff."}, "notes": ["VASP strained the relaxed crystal, in LAK."], "structure": {"cell": {"a": 6.718}, "sites": [["Hg", "4a", 0, 0, 0], ["Te", "4c", 0.25, 0.25, 0.25]], "relaxed_in": "LAK", "starting_structure": "a measured one from the Crystallography Open Database"}, "values": {"bulk_modulus_in_GPa": 34, "shear_modulus_in_GPa": 13, "Young's_modulus_in_GPa": 35}, "notes_on_the_results": {"notes": ["Elastic constants in GPa (atoms relaxed under strains of about 2%): C₁₁ = 43.7, C₁₂ = 28.9, C₄₄ = 19.4.", "A polycrystal, by Hill's mean: bulk modulus 33.8 GPa, shear modulus 13.2 GPa, Young's modulus 35.1 GPa, Poisson's ratio 0.33."]}, "run_times": {"this_calculation": ["The learned potential PET-OMat, finite-difference Hessian to precondition DFT's relaxation, 2 runs (2 atoms): 9 to 12 s each on 4 vCPUs (AMD EPYC).", "VASP, LAK relaxation in a fixed cell for the elastic constants, 2 runs (2 atoms, 17×17×17 k-mesh, 3 steps): 8.6 to 8.9 min each on 16 vCPUs (AMD EPYC).", "Together these used 4.7 vCPU-hours."]}}